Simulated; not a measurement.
{"material": "amorphous Be₀.₆Hf₀.₄O₁.₄ on Ge", "family": "amorphous insulators on silicon, germanium and other cubic channels", "design": {"channel": "Ge", "host": "Be", "guest": "Hf", "share": 0.4, "nitrogen": 0}, "what": "one cell of amorphous Be₀.₆Hf₀.₄O₁.₄", "formula": "Be30Hf20O70", "method": "Quenched from the melt with the learned potential PET-MAD, which also gave the vibrations, and relaxed with its cell in r²SCAN (our DFT code). The gap with vibrations is from one snapshot, so its difference from the gap at rest is noisy. A gap is at Γ. It passes over one filled level for every 20 anions, and up to as many empty ones that are spread over fewer than ten atoms. The optical permittivity is from r²SCAN in VASP.", "check_against_measurements": {"summary": "This method failed its check, against internal photoemission from one group on 12 channels and photoemission from seven groups on silicon. Between channels, a change in the insulator's conduction edge over the channel's valence edge was 0.68 eV off (root mean square), where 0.5 was allowed and predicting no change gives 0.70. A change of insulator was 0.69 eV off for electrons, against 0.64, and 0.87 for holes, against 0.92. Without silica, both were about twice as far off as predicting no change. Against internal photoemission, the conduction edges of insulators other than silica lay 0.5 eV too low on silicon, on average, and 0.5 eV too high on germanium. Barriers for holes were 0.7 eV too high on average, and Al₂O₃'s and HfO₂'s on silicon 0.9 to 2.3 eV too high. Nine of the alloy channels weren't compared, SiGe among them. The channel's gap, which the barrier for electrons subtracts, is unchecked, as are the density, the permittivity and the bonds.", "properties": {}}, "caveats": ["By our own rule, a cell is partly crystallised if its cations' strongest Bragg peak is over half a perfect crystal's. Glassy ones have 0.15 to 0.4 of it, and some lie between.", "The hybrid's gaps of these glasses can miss those of real films by about 2 eV either way. Silica's is 9.9 eV against a measured 8.9 (Afanas'ev and Stesmans, 2000)."], "quench_ps": 15.0, "partly_crystallised": false, "density_g_cm3": 6.509, "optical_permittivity_zz": 3.538, "gap_ev": {"r2scan": 4.758, "hse06": 5.925, "dielectric_dependent_pbe0": 7.018, "dielectric_dependent_pbe0_with_vibrations": 6.717}, "cations": {"Be": {"anions_around": 3.767, "median_bond_angstrom": 1.622}, "Hf": {"anions_around": 6.55, "median_bond_angstrom": 2.094}}, "largest_force_left_ev_angstrom": 0.048, "structure_from_learned_potential": {"lattice_angstrom": [[10.817, 0.0, 0.0], [0.0, 10.817, 0.0], [0.0, 0.0, 10.817]], "sites_fractional": [["O", 0.376, 0.6613, 0.842], ["O", 0.7275, 0.0017, 0.3089], ["O", 0.3377, 0.3419, 0.4619], ["O", 0.7747, 0.9694, 0.0351], ["Be", 0.1733, 0.1892, 0.7545], ["O", 0.3457, 0.9016, 0.7676], ["Be", 0.8564, 0.2192, 0.0159], ["O", 0.7704, 0.3331, 0.353], ["Be", 0.6844, 0.6593, 0.3248], ["O", 0.3847, 0.4068, 0.8623], ["O", 0.4905, 0.5195, 0.4712], ["O", 0.9582, 0.6023, 0.9915], ["Be", 0.6449, 0.8127, 0.5527], ["O", 0.9205, 0.3482, 0.0013], ["Be", 0.6714, 0.8656, 0.2837], ["O", 0.2878, 0.8795, 0.2691], ["Be", 0.2558, 0.6335, 0.0933], ["Be", 0.0891, 0.5739, 0.2932], ["Be", 0.2613, 0.0202, 0.3081], ["Be", 0.389, 0.4473, 0.5507], ["Hf", 0.5089, 0.7951, 0.7965], ["Hf", 0.706, 0.3837, 0.1781], ["Hf", 0.7882, 0.5954, 0.9049], ["Be", 0.9818, 0.3398, 0.8608], ["O", 0.2495, 0.771, 0.0339], ["Be", 0.4647, 0.2724, 0.1294], ["Hf", 0.869, 0.0349, 0.1946], ["O", 0.9677, 0.8218, 0.0833], ["Be", 0.5363, 0.6524, 0.5094], ["O", 0.8992, 0.1253, 0.5094], ["O", 0.6333, 0.7271, 0.4336], ["Be", 0.0112, 0.5433, 0.4753], ["O", 0.518, 0.1303, 0.1192], ["O", 0.6604, 0.4549, 0.8744], ["Hf", 0.4495, 0.5197, 0.2579], ["O", 0.9772, 0.6598, 0.3603], ["Hf", 0.9299, 0.736, 0.6884], ["Be", 0.2407, 0.3876, 0.1061], ["O", 0.9996, 0.9298, 0.2853], ["O", 0.4978, 0.3521, 0.6417], ["O", 0.8872, 0.0309, 0.7601], ["O", 0.1325, 0.9569, 0.9657], ["Hf", 0.9041, 0.6566, 0.1695], ["Be", 0.4229, 0.8242, 0.2745], ["O", 0.4014, 0.6901, 0.3197], ["O", 0.8756, 0.3175, 0.75], ["O", 0.1478, 0.5111, 0.4127], ["O", 0.0826, 0.4337, 0.8393], ["O", 0.2891, 0.1451, 0.8573], ["O", 0.6091, 0.9555, 0.5519], ["O", 0.6124, 0.6814, 0.9081], ["Be", 0.2269, 0.3908, 0.3727], ["Hf", 0.934, 0.2769, 0.421], ["O", 0.7745, 0.1862, 0.8943], ["O", 0.7229, 0.3967, 0.601], ["O", 0.9612, 0.1812, 0.2619], ["O", 0.6414, 0.5242, 0.2991], ["O", 0.9913, 0.4875, 0.2116], ["O", 0.764, 0.5442, 0.0946], ["Hf", 0.7865, 0.0139, 0.6024], ["Hf", 0.5498, 0.0942, 0.3026], ["Be", 0.0815, 0.5518, 0.9354], ["Hf", 0.2438, 0.4917, 0.777], ["O", 0.1833, 0.0726, 0.1806], ["Hf", 0.2179, 0.8024, 0.8589], ["O", 0.2905, 0.5416, 0.6081], ["Be", 0.0869, 0.953, 0.6479], ["O", 0.4095, 0.1198, 0.637], ["O", 0.0165, 0.8874, 0.5352], ["O", 0.1784, 0.0665, 0.6624], ["O", 0.6686, 0.1347, 0.6779], ["O", 0.4101, 0.6053, 0.0981], ["O", 0.2027, 0.7416, 0.4561], ["O", 0.9474, 0.4278, 0.5282], ["Hf", 0.6069, 0.3604, 0.4636], ["O", 0.5468, 0.7278, 0.6334], ["Be", 0.3963, 0.262, 0.6803], ["Be", 0.8971, 0.1745, 0.7971], ["Be", 0.0454, 0.9657, 0.4161], ["Hf", 0.1387, 0.876, 0.1468], ["O", 0.7552, 0.206, 0.1256], ["O", 0.1975, 0.5143, 0.0273], ["O", 0.134, 0.2698, 0.3789], ["Be", 0.1978, 0.6102, 0.5182], ["Hf", 0.6299, 0.0852, 0.9728], ["O", 0.1684, 0.6775, 0.2177], ["Be", 0.1049, 0.203, 0.2437], ["O", 0.5747, 0.948, 0.8702], ["Be", 0.259, 0.7358, 0.3285], ["O", 0.0598, 0.8646, 0.7627], ["O", 0.5378, 0.3039, 0.2762], ["O", 0.964, 0.1005, 0.0332], ["Be", 0.5542, 0.0892, 0.5878], ["Hf", 0.4952, 0.5343, 0.9469], ["O", 0.5368, 0.407, 0.0884], ["Be", 0.8612, 0.4325, 0.6493], ["O", 0.7881, 0.8214, 0.6078], ["O", 0.1661, 0.0355, 0.4196], ["Hf", 0.2623, 0.1707, 0.5022], ["O", 0.1188, 0.2965, 0.1234], ["O", 0.0469, 0.6435, 0.5767], ["Hf", 0.1609, 0.1489, 0.0024], ["O", 0.5341, 0.9036, 0.262], ["Be", 0.0087, 0.3908, 0.1069], ["O", 0.3732, 0.0975, 0.3617], ["O", 0.7514, 0.7506, 0.2367], ["O", 0.1347, 0.6454, 0.8226], ["Be", 0.3219, 0.0446, 0.738], ["O", 0.249, 0.2939, 0.6806], ["Be", 0.3907, 0.2596, 0.9142], ["Be", 0.0586, 0.75, 0.4673], ["O", 0.8567, 0.5666, 0.7306], ["O", 0.2927, 0.4256, 0.2412], ["O", 0.8469, 0.7762, 0.857], ["Hf", 0.6682, 0.3034, 0.7631], ["O", 0.3335, 0.2723, 0.0519], ["O", 0.53, 0.2206, 0.8784], ["O", 0.0528, 0.1994, 0.8422], ["O", 0.5846, 0.1763, 0.4683], ["Hf", 0.9285, 0.932, 0.9251]]}, "structure_after_r2scan": {"lattice_angstrom": [[10.753, 0.248, -0.137], [0.248, 10.654, -0.201], [-0.137, -0.201, 11.057]], "sites_fractional": [["O", 0.3831, 0.6721, 0.8543], ["O", 0.7192, 0.0129, 0.2788], ["O", 0.3365, 0.3411, 0.467], ["O", 0.7727, 0.9766, 0.0213], ["Be", 0.1618, 0.1842, 0.7519], ["O", 0.3451, 0.9009, 0.7812], ["Be", 0.8553, 0.2244, 0.01], ["O", 0.7679, 0.3369, 0.3509], ["Be", 0.6815, 0.6623, 0.3276], ["O", 0.3705, 0.4137, 0.8597], ["O", 0.4947, 0.5121, 0.4785], ["O", 0.9603, 0.6084, 0.0015], ["Be", 0.6637, 0.7992, 0.5605], ["O", 0.9131, 0.3563, 0.9968], ["Be", 0.6687, 0.8781, 0.2634], ["O", 0.2811, 0.8827, 0.2799], ["Be", 0.2477, 0.6306, 0.1033], ["Be", 0.0877, 0.5793, 0.2992], ["Be", 0.2517, 0.0281, 0.316], ["Be", 0.3943, 0.4418, 0.556], ["Hf", 0.5138, 0.7968, 0.8017], ["Hf", 0.7058, 0.3901, 0.1744], ["Hf", 0.7878, 0.5922, 0.9133], ["Be", 0.9776, 0.3382, 0.8634], ["O", 0.2374, 0.7624, 0.04], ["Be", 0.4643, 0.276, 0.1153], ["Hf", 0.871, 0.0387, 0.1845], ["O", 0.9586, 0.842, 0.0935], ["Be", 0.5515, 0.6396, 0.524], ["O", 0.91, 0.1145, 0.4882], ["O", 0.6511, 0.7, 0.4534], ["Be", 0.0129, 0.5461, 0.475], ["O", 0.5177, 0.1317, 0.106], ["O", 0.6558, 0.4558, 0.8699], ["Hf", 0.4428, 0.52, 0.2667], ["O", 0.974, 0.6673, 0.3665], ["Hf", 0.9417, 0.7153, 0.708], ["Be", 0.2361, 0.3877, 0.1099], ["O", 0.9992, 0.9425, 0.2919], ["O", 0.505, 0.339, 0.6427], ["O", 0.8936, 0.027, 0.7561], ["O", 0.1342, 0.9548, 0.9685], ["Hf", 0.9045, 0.6656, 0.1751], ["Be", 0.4179, 0.8255, 0.2872], ["O", 0.3975, 0.6928, 0.3327], ["O", 0.8806, 0.3117, 0.7432], ["O", 0.1502, 0.515, 0.4137], ["O", 0.078, 0.4284, 0.8521], ["O", 0.2833, 0.1542, 0.8497], ["O", 0.6348, 0.9439, 0.5372], ["O", 0.6129, 0.6842, 0.9217], ["Be", 0.2278, 0.3889, 0.3724], ["Hf", 0.9374, 0.2771, 0.4158], ["O", 0.7744, 0.191, 0.8858], ["O", 0.7285, 0.3949, 0.595], ["O", 0.9566, 0.1924, 0.2519], ["O", 0.6307, 0.535, 0.2835], ["O", 0.9891, 0.4932, 0.2142], ["O", 0.7645, 0.5489, 0.0959], ["Hf", 0.8094, 0.9988, 0.5923], ["Hf", 0.536, 0.0994, 0.29], ["Be", 0.0853, 0.5503, 0.9421], ["Hf", 0.2248, 0.4654, 0.7566], ["O", 0.1799, 0.0761, 0.1818], ["Hf", 0.2234, 0.7939, 0.8653], ["O", 0.2933, 0.5424, 0.6119], ["Be", 0.0886, 0.9463, 0.6513], ["O", 0.4159, 0.1054, 0.6359], ["O", 0.0076, 0.9012, 0.5357], ["O", 0.1801, 0.0567, 0.6661], ["O", 0.6813, 0.1335, 0.6613], ["O", 0.405, 0.5977, 0.1059], ["O", 0.1977, 0.7488, 0.4645], ["O", 0.9505, 0.4315, 0.5272], ["Hf", 0.6094, 0.3493, 0.4602], ["O", 0.5575, 0.7271, 0.6424], ["Be", 0.4649, 0.2215, 0.7089], ["Be", 0.9009, 0.1703, 0.795], ["Be", 0.03, 0.995, 0.426], ["Hf", 0.1362, 0.8811, 0.1526], ["O", 0.7538, 0.2121, 0.112], ["O", 0.1885, 0.5124, 0.0419], ["O", 0.1312, 0.276, 0.3723], ["Be", 0.2004, 0.6151, 0.5208], ["Hf", 0.6324, 0.0954, 0.9625], ["O", 0.1622, 0.6829, 0.2266], ["Be", 0.102, 0.2097, 0.2382], ["O", 0.5832, 0.9546, 0.8588], ["Be", 0.2523, 0.7444, 0.3398], ["O", 0.0671, 0.8574, 0.7613], ["O", 0.5344, 0.3104, 0.2744], ["O", 0.962, 0.1052, 0.0292], ["Be", 0.5725, 0.0764, 0.5718], ["Hf", 0.4898, 0.5378, 0.9498], ["O", 0.5426, 0.3935, 0.0742], ["Be", 0.8662, 0.4297, 0.6457], ["O", 0.8046, 0.8071, 0.6203], ["O", 0.1619, 0.0475, 0.4272], ["Hf", 0.2641, 0.1766, 0.5135], ["O", 0.1151, 0.2979, 0.1195], ["O", 0.0516, 0.6446, 0.5785], ["Hf", 0.1609, 0.1478, 0.0002], ["O", 0.5268, 0.902, 0.2637], ["Be", 0.0064, 0.4012, 0.1018], ["O", 0.3671, 0.1028, 0.3591], ["O", 0.7456, 0.7543, 0.2447], ["O", 0.1318, 0.6368, 0.8245], ["Be", 0.3187, 0.0386, 0.7357], ["O", 0.2007, 0.2941, 0.667], ["Be", 0.3772, 0.266, 0.9048], ["Be", 0.0509, 0.761, 0.4722], ["O", 0.86, 0.5542, 0.7416], ["O", 0.2908, 0.4203, 0.2442], ["O", 0.8519, 0.7723, 0.866], ["Hf", 0.6805, 0.3088, 0.7512], ["O", 0.3312, 0.275, 0.0439], ["O", 0.5182, 0.2191, 0.8457], ["O", 0.0479, 0.1927, 0.8456], ["O", 0.5845, 0.1658, 0.4576], ["Hf", 0.9297, 0.9336, 0.922]]}, "run_times": ["r²SCAN and HSE06 on the channel's crystal in our DFT code (8 atoms): 44 s on 16 vCPUs (Intel Xeon).", "melt, quench and vibrations of the glass with PET-MAD, 6 runs (120 atoms): 1,316 to 4,186 s each on 4 vCPUs (AMD EPYC, Intel Xeon).", "r²SCAN relaxation of the glass in our DFT code, 6 runs (120 atoms): 196 to 1,055 s each on 16 vCPUs (AMD EPYC, Intel Xeon).", "levels of the glass in our DFT code, once with HSE06 and twice with dielectric-dependent PBE0, 6 runs (120 atoms): 458 to 954 s each on 16 vCPUs (AMD EPYC, Intel Xeon).", "melt and quench of the insulator on the channel with PET-MAD, 10 runs (248 atoms): 829 to 1,494 s each on 16 vCPUs (AMD EPYC, Intel Xeon).", "r²SCAN relaxation of the stack in our DFT code, 10 runs (248 atoms): 217 to 675 s each on 16 vCPUs (AMD EPYC, Intel Xeon)."]}